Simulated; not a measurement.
{"pair": "Hf–Au", "atomic_numbers": [72, 79], "series": ["Short-range repulsion between Hf and another atom", "Short-range repulsion between Au and another atom"], "about": "The energy of two neutral atoms as they're pushed together, over that of the separate atoms in the same method. It sets how an ion scatters and slows in plasma etching, sputtering and implantation. Each value is that of the lowest electronic state found with the nuclei at rest. A real collision can be too fast to stay in that state, and can eject electrons, and in a solid the neighbours change the last few eV.", "method": "All-electron calculations in PySCF, spin-unrestricted, with scalar relativity (spin-free X2C), Gaussian nuclei, density fitting and no spin–orbit coupling. The basis is Dyall's uncontracted all-electron triple-zeta one, to which we added even-tempered diffuse functions, and d and f functions in its gaps. It has no counterpoise correction. Of the functionals, r²SCAN is the main one, and only ωB97M-V has a term for dispersion.", "search": "At each distance r²SCAN searched the spins and the numbers of filled σ, π, δ and φ orbitals, in the like double-zeta basis, with real orbitals and the symmetry C2v. It moved one electron at a time, tried the neighbouring distances' configurations and orbitals, and tried opposite spins on the two atoms. The other methods ranked up to twelve of its configurations within 2 eV of its lowest, in that basis. Its own lowest few and each of theirs were then run in the triple-zeta basis, where each method gives its lowest. They all start from r²SCAN's orbitals, so they can miss a state that it puts higher or lacks, as where Hartree–Fock would part the two spins further, or slide into another of the same symmetry. No solution's stability was tested, so one may be a saddle point, and too high. For each free atom, up to eight within 2 eV were run in every method. A d-block atom was also run from every high-spin filling of its s and d orbitals, and of their hybrids. Under about 100 eV, Hartree–Fock then made a like search of its own for the pair, and gives the lower of its two results. MP2 and CCSD(T) weren't run on that search's states.", "correlated_methods": "CCSD(T) is unrestricted MP2 in the triple-zeta basis, plus the difference between CCSD(T) and MP2 in the double-zeta one, without its highest empty orbitals. For the pair it's the lowest over the configurations that are lowest in r²SCAN, ωB97M-V or MP2. A run with an amplitude over 0.6 has broken down, and isn't counted, for the pair or for an atom. CCSD(T) also needs the same Hartree–Fock determinant in both bases. So under 100 eV it isn't given where a jump in the difference between their MP2 correlation energies suggests otherwise, as at about 0.2% of points. MP2 and CCSD(T) correlate the outer 35 of the 151 electrons, and are given only at distances where a gap still lies between those and the rest. In MP2 tests of four heavy pairs that freeze shallow shells, that raised the repulsion by up to 4% at 20 to 110 eV, and by up to 16% at a few eV.", "formulas": "ZBL, Kr–C and Molière aren't calculations of this pair. They're the general screened Coulomb formulas that simulators of sputtering and implantation use, with the last two on Firsov's screening length, as in SDTrimSP's manual (Mutzke et al., report IPP 2019-02).", "numerical_checks": "A sample of 89 pairs was searched again, about twice as widely. Atoms with open d shells are the hardest to search, and there is one such atom in 39 of those pairs, and two in 14. Of the sample's 1845 distances, the second search was over 0.05 eV lower at 5 (at worst by 0.08 eV, for Mg–La at 2.2 Å, or 4% of its energy of 2.11 eV), and the first at 4 (at worst by 0.12 eV, for Br–Zr at 2 Å, or 7.1% of its energy of -1.67 eV). At 24 test geometries of 12 pairs, a much finer grid, exact integrals on the same density, and dropping fewer nearly dependent functions each moved r²SCAN's repulsion by at most 0.004 eV, and at most 0.7%.", "lab_check": "This sort of pair hasn't been checked against measurements, which we have only for pairs of noble gases. Pairs of noble gases missed our check against 26 curves of 14 pairs, which were fitted to the scattering of fast beams between 1954 and 1974, and mostly come from one review (Leonas, Sov. Phys. Usp. 15, 266 (1973)). At the middles of those curves, from 0.4 to 78 eV, r²SCAN's closest approach is off by a mean 5.4% (the mark was 5%, the signed mean is +3.7% and the worst 13%), CCSD(T)'s by 5.4% and the ZBL formula's by 9.7%. In its changes between pairs, of a mean 0.61 Å, r²SCAN is off by 21% (the mark was a third), with the right sign in 219 of the 222 over 0.1 Å.", "doubts": ["All the methods lack spin–orbit coupling, which is strong in Hf. In rough tests of six pairs with W, Pt, Pb or Bi (smeared r²SCAN without spin, in the double-zeta basis), it raised the repulsion by 8 to 48% at 2 to 5 eV, and moved it by up to 5% near 35 eV, and by at most 0.6% over 200 eV. So the last few eV are probably too low, and the free atom's spin needn't be the real one's.", "Some of these results are doubtful; see the notes after them."], "free_atoms_in_r²SCAN": {"Hf": {"spin": 2, "highest_filled_level_eV": -3.78}, "Au": {"spin": 1, "highest_filled_level_eV": -6.33}}, "energies_eV": [{"distance_Å": 0.45, "r²SCAN": 7521.2, "LDA": 7504.2, "PBE0": 7516.3, "ωB97M-V": 7521.0, "Hartree–Fock": 7523.1, "MP2": 7525.8, "CCSD(T)": 7525.8, "ZBL": 8791.3, "Kr–C": 7221.5, "Molière": 9263.5}, {"distance_Å": 0.5, "r²SCAN": 5292.0, "LDA": 5277.6, "PBE0": 5288.9, "ωB97M-V": 5292.2, "Hartree–Fock": 5294.6, "ZBL": 6296.4, "Kr–C": 5088.3, "Molière": 6710.7}, {"distance_Å": 0.6, "r²SCAN": 2677.0, "LDA": 2667.8, "PBE0": 2674.6, "ωB97M-V": 2677.0, "Hartree–Fock": 2674.7, "ZBL": 3405.3, "Kr–C": 2665.2, "Molière": 3632.9}, {"distance_Å": 0.7, "r²SCAN": 1462.9, "LDA": 1456.3, "PBE0": 1461.7, "ωB97M-V": 1463.6, "Hartree–Fock": 1462.6, "ZBL": 1942.1, "Kr–C": 1471.4, "Molière": 2025.6}, {"distance_Å": 0.8, "r²SCAN": 835.5, "LDA": 830.4, "PBE0": 835.0, "ωB97M-V": 836.5, "Hartree–Fock": 836.5, "ZBL": 1153.0, "Kr–C": 842.6, "Molière": 1153.3}, {"distance_Å": 0.9, "r²SCAN": 491.5, "LDA": 487.7, "PBE0": 491.6, "ωB97M-V": 492.8, "Hartree–Fock": 493.6, "MP2": 490.2, "CCSD(T)": 492.1, "ZBL": 707.0, "Kr–C": 495.2, "Molière": 667.2}, {"distance_Å": 1.0, "r²SCAN": 297.0, "LDA": 293.9, "PBE0": 297.4, "ωB97M-V": 298.3, "Hartree–Fock": 299.7, "MP2": 295.6, "CCSD(T)": 297.7, "ZBL": 445.7, "Kr–C": 296.5, "Molière": 390.8}, {"distance_Å": 1.1, "r²SCAN": 183.1, "LDA": 180.6, "PBE0": 183.6, "ωB97M-V": 184.4, "Hartree–Fock": 186.1, "MP2": 181.9, "CCSD(T)": 183.8, "ZBL": 288.0, "Kr–C": 180.0, "Molière": 231.2}, {"distance_Å": 1.2, "r²SCAN": 114.4, "LDA": 112.1, "PBE0": 115.0, "ωB97M-V": 115.7, "Hartree–Fock": 117.6, "MP2": 113.2, "CCSD(T)": 115.1, "ZBL": 190.2, "Kr–C": 110.4, "Molière": 137.9}, {"distance_Å": 1.3, "r²SCAN": 71.97, "LDA": 69.93, "PBE0": 72.57, "ωB97M-V": 73.22, "Hartree–Fock": 75.37, "MP2": 70.83, "CCSD(T)": 72.64, "ZBL": 128.1, "Kr–C": 68.31, "Molière": 82.86}, {"distance_Å": 1.4, "r²SCAN": 45.11, "LDA": 43.31, "PBE0": 45.81, "ωB97M-V": 46.5, "Hartree–Fock": 48.74, "MP2": 44.19, "CCSD(T)": 46.01, "ZBL": 87.9, "Kr–C": 42.55, "Molière": 50.07}, {"distance_Å": 1.5, "r²SCAN": 27.97, "LDA": 26.25, "PBE0": 28.7, "ωB97M-V": 29.27, "Hartree–Fock": 31.65, "MP2": 27.31, "CCSD(T)": 28.83, "ZBL": 61.26, "Kr–C": 26.65, "Molière": 30.42}, {"distance_Å": 1.6, "r²SCAN": 16.95, "LDA": 15.3, "PBE0": 17.66, "ωB97M-V": 18.14, "Hartree–Fock": 20.64, "MP2": 16.4, "CCSD(T)": 17.6, "ZBL": 43.3, "Kr–C": 16.78, "Molière": 18.56}, {"distance_Å": 1.8, "r²SCAN": 4.849, "LDA": 3.435, "PBE0": 5.495, "ωB97M-V": 5.932, "Hartree–Fock": 8.623, "MP2": 4.469, "CCSD(T)": 5.379, "ZBL": 22.42, "Kr–C": 6.724, "Molière": 6.987}, {"distance_Å": 2.0, "r²SCAN": -0.357, "LDA": -1.509, "PBE0": 0.258, "ωB97M-V": 0.635, "Hartree–Fock": 2.986, "MP2": -0.503, "CCSD(T)": 0.089, "ZBL": 12.05, "Kr–C": 2.729, "Molière": 2.663}, {"distance_Å": 2.2, "r²SCAN": -2.483, "LDA": -3.412, "PBE0": -1.915, "ωB97M-V": -1.604, "Hartree–Fock": 0.358, "MP2": -2.432, "CCSD(T)": -2.128, "ZBL": 6.656, "Kr–C": 1.119, "Molière": 1.026}], "closest_approach": {"about": "The turning point of a head-on collision with that energy in the centre-of-mass frame, by interpolating each method's energies.", "values": [{"energy_eV": 1, "distance_Å": {"r²SCAN": 1.928, "LDA": 1.876, "PBE0": 1.958, "ωB97M-V": 1.979, "Hartree–Fock": 2.118, "MP2": 1.918, "CCSD(T)": 1.95, "ZBL": 2.879, "Kr–C": 2.225, "Molière": 2.205}, "formulas'_errors_in_%_of_r²SCAN's_distance": {"ZBL": 49.3, "Kr–C": 15.4, "Molière": 14.4}, "of_the_methods_but_Hartree–Fock": {"spread_in_%_of_r²SCAN's_distance": 5.3, "against_ZBL": "all stop the atoms closer together"}}, {"energy_eV": 3, "distance_Å": {"r²SCAN": 1.853, "LDA": 1.812, "PBE0": 1.875, "ωB97M-V": 1.89, "Hartree–Fock": 1.999, "MP2": 1.843, "CCSD(T)": 1.87, "ZBL": 2.479, "Kr–C": 1.979, "Molière": 1.975}, "formulas'_errors_in_%_of_r²SCAN's_distance": {"ZBL": 33.8, "Kr–C": 6.8, "Molière": 6.6}, "of_the_methods_but_Hartree–Fock": {"spread_in_%_of_r²SCAN's_distance": 4.2, "against_ZBL": "all stop the atoms closer together"}}, {"energy_eV": 10, "distance_Å": {"r²SCAN": 1.694, "LDA": 1.669, "PBE0": 1.705, "ωB97M-V": 1.713, "Hartree–Fock": 1.768, "MP2": 1.686, "CCSD(T)": 1.704, "ZBL": 2.062, "Kr–C": 1.713, "Molière": 1.726}, "formulas'_errors_in_%_of_r²SCAN's_distance": {"ZBL": 21.7, "Kr–C": 1.1, "Molière": 1.9}, "of_the_methods_but_Hartree–Fock": {"spread_in_%_of_r²SCAN's_distance": 2.6, "against_ZBL": "all stop the atoms closer together"}}, {"energy_eV": 30, "distance_Å": {"r²SCAN": 1.486, "LDA": 1.474, "PBE0": 1.491, "ωB97M-V": 1.495, "Hartree–Fock": 1.513, "MP2": 1.481, "CCSD(T)": 1.492, "ZBL": 1.71, "Kr–C": 1.475, "Molière": 1.503}, "formulas'_errors_in_%_of_r²SCAN's_distance": {"ZBL": 15.1, "Kr–C": -0.7, "Molière": 1.2}, "of_the_methods_but_Hartree–Fock": {"spread_in_%_of_r²SCAN's_distance": 1.4, "against_ZBL": "all stop the atoms closer together"}}, {"energy_eV": 100, "distance_Å": {"r²SCAN": 1.229, "LDA": 1.224, "PBE0": 1.23, "ωB97M-V": 1.232, "Hartree–Fock": 1.236, "MP2": 1.226, "CCSD(T)": 1.23, "ZBL": 1.365, "Kr–C": 1.221, "Molière": 1.263}, "formulas'_errors_in_%_of_r²SCAN's_distance": {"ZBL": 11.1, "Kr–C": -0.7, "Molière": 2.8}, "of_the_methods_but_Hartree–Fock": {"spread_in_%_of_r²SCAN's_distance": 0.6, "against_ZBL": "all stop the atoms closer together"}}, {"energy_eV": 300, "distance_Å": {"r²SCAN": 0.998, "LDA": 0.996, "PBE0": 0.998, "ωB97M-V": 0.999, "Hartree–Fock": 1.0, "MP2": 0.997, "CCSD(T)": 0.998, "ZBL": 1.09, "Kr–C": 0.998, "Molière": 1.05}, "formulas'_errors_in_%_of_r²SCAN's_distance": {"ZBL": 9.3, "Kr–C": 0.0, "Molière": 5.2}, "of_the_methods_but_Hartree–Fock": {"spread_in_%_of_r²SCAN's_distance": 0.3, "against_ZBL": "all stop the atoms closer together"}}, {"energy_eV": 1000, "distance_Å": {"r²SCAN": 0.767, "LDA": 0.766, "PBE0": 0.767, "ωB97M-V": 0.767, "Hartree–Fock": 0.767, "ZBL": 0.828, "Kr–C": 0.769, "Molière": 0.826}, "formulas'_errors_in_%_of_r²SCAN's_distance": {"ZBL": 8.0, "Kr–C": 0.2, "Molière": 7.6}, "of_the_methods_but_Hartree–Fock": {"spread_in_%_of_r²SCAN's_distance": 0.2, "against_ZBL": "all stop the atoms closer together"}}, {"energy_eV": 3000, "distance_Å": {"r²SCAN": 0.582, "LDA": 0.582, "PBE0": 0.582, "ωB97M-V": 0.582, "Hartree–Fock": 0.582, "ZBL": 0.622, "Kr–C": 0.581, "Molière": 0.632}, "formulas'_errors_in_%_of_r²SCAN's_distance": {"ZBL": 6.8, "Kr–C": -0.2, "Molière": 8.6}, "of_the_methods_but_Hartree–Fock": {"spread_in_%_of_r²SCAN's_distance": 0.1, "against_ZBL": "all stop the atoms closer together"}}]}, "momentum_transfer_cross_section": {"about": "The classical scattering integral of 1 − cos θ over the impact area, at that energy in the centre-of-mass frame, by our own quadrature. A calculated curve counts only where it's positive, so the pair's attraction is left out. The nuclear stopping is the energy that the moving atom loses to one at rest, integrated over the impact area, and so is that area times half its loss in a head-on collision. It's for the elements' mean masses, and leaves out electronic stopping.", "values": [{"energy_eV": 100, "area_Å²": {"r²SCAN": 5.38, "LDA": 5.33, "PBE0": 5.39, "ωB97M-V": 5.4, "Hartree–Fock": 5.44, "MP2": 5.35, "CCSD(T)": 5.39, "ZBL": 6.68, "Kr–C": 5.23, "Molière": 5.54}, "formulas'_errors_in_%_of_r²SCAN's_area": {"ZBL": 24.2, "Kr–C": -2.7, "Molière": 3.0}, "nuclear_stopping": {"Hf on Au": {"energy_in_the_laboratory_eV": 191, "eV_Å²": {"r²SCAN": 511.0, "ZBL": 635.0}}, "Au on Hf": {"energy_in_the_laboratory_eV": 210, "eV_Å²": {"r²SCAN": 564.0, "ZBL": 701.0}}}}, {"energy_eV": 300, "area_Å²": {"r²SCAN": 3.61, "LDA": 3.59, "PBE0": 3.61, "ωB97M-V": 3.62, "Hartree–Fock": 3.62, "MP2": 3.6, "CCSD(T)": 3.61, "ZBL": 4.32, "Kr–C": 3.57, "Molière": 3.9}, "formulas'_errors_in_%_of_r²SCAN's_area": {"ZBL": 19.7, "Kr–C": -1.1, "Molière": 8.2}, "nuclear_stopping": {"Hf on Au": {"energy_in_the_laboratory_eV": 572, "eV_Å²": {"r²SCAN": 1030.0, "ZBL": 1230.0}}, "Au on Hf": {"energy_in_the_laboratory_eV": 631, "eV_Å²": {"r²SCAN": 1140.0, "ZBL": 1360.0}}}}, {"energy_eV": 1000, "area_Å²": {"r²SCAN": 2.18, "LDA": 2.18, "PBE0": 2.18, "ωB97M-V": 2.18, "Hartree–Fock": 2.18, "ZBL": 2.55, "Kr–C": 2.19, "Molière": 2.49}, "formulas'_errors_in_%_of_r²SCAN's_area": {"ZBL": 17.1, "Kr–C": 0.3, "Molière": 14.1}, "nuclear_stopping": {"Hf on Au": {"energy_in_the_laboratory_eV": 1906, "eV_Å²": {"r²SCAN": 2070.0, "ZBL": 2430.0}}, "Au on Hf": {"energy_in_the_laboratory_eV": 2104, "eV_Å²": {"r²SCAN": 2290.0, "ZBL": 2680.0}}}}, {"energy_eV": 3000, "area_Å²": {"r²SCAN": 1.29, "LDA": 1.29, "PBE0": 1.29, "ωB97M-V": 1.29, "Hartree–Fock": 1.29, "ZBL": 1.48, "Kr–C": 1.29, "Molière": 1.52}, "formulas'_errors_in_%_of_r²SCAN's_area": {"ZBL": 15.1, "Kr–C": 0.1, "Molière": 17.7}, "nuclear_stopping": {"Hf on Au": {"energy_in_the_laboratory_eV": 5719, "eV_Å²": {"r²SCAN": 3680.0, "ZBL": 4230.0}}, "Au on Hf": {"energy_in_the_laboratory_eV": 6311, "eV_Å²": {"r²SCAN": 4060.0, "ZBL": 4670.0}}}}]}, "electronic_states": {"about": "In r²SCAN. The screening is the energy as a share of the bare nuclei's repulsion. The spin is the excess of electrons with one spin over those with the other, or 2S. Where S² is well over S(S + 1), the determinant mixes several spin states, and its spin needn't be the true ground state's. Other methods' spins are given where their lowest configuration's differs. A dipole is positive if the second atom's end is. The next configuration's energy is over the lowest's, and is given only where one that was run lies within 1 eV. It has to differ in its numbers of σ, π, δ or φ electrons, or of doubly filled orbitals.", "values": [{"distance_Å": 0.45, "screening": 0.0413, "electrons": "49 σ, 64 π, 30 δ, 8 φ", "spin": 3, "S²": 3.76, "highest_filled_level_eV": -3.62, "dipole_D": -1.44, "spin_in_other_methods": {"MP2": 1, "CCSD(T)": 1}, "next_configuration_eV": 0.78, "starts_tried": 18}, {"distance_Å": 0.5, "screening": 0.0323, "electrons": "50 σ, 64 π, 29 δ, 8 φ", "spin": 1, "S²": 0.76, "highest_filled_level_eV": -2.86, "dipole_D": -1.25, "starts_tried": 20}, {"distance_Å": 0.6, "screening": 0.0196, "electrons": "51 σ, 64 π, 28 δ, 8 φ", "spin": 1, "S²": 0.75, "highest_filled_level_eV": -3.96, "dipole_D": -4.03, "next_configuration_eV": 0.46, "starts_tried": 17}, {"distance_Å": 0.7, "screening": 0.0125, "electrons": "51 σ, 64 π, 28 δ, 8 φ", "spin": 1, "S²": 0.76, "highest_filled_level_eV": -3.97, "dipole_D": -5.47, "spin_in_other_methods": {"Hartree–Fock": 3}, "next_configuration_eV": 0.35, "starts_tried": 20}, {"distance_Å": 0.8, "screening": 0.00816, "electrons": "53 σ, 62 π, 28 δ, 8 φ", "spin": 3, "S²": 3.77, "highest_filled_level_eV": -4.28, "dipole_D": -1.93, "spin_in_other_methods": {"LDA": 1, "ωB97M-V": 1}, "next_configuration_eV": 0.06, "starts_tried": 19}, {"distance_Å": 0.9, "screening": 0.0054, "electrons": "53 σ, 62 π, 28 δ, 8 φ", "spin": 3, "S²": 3.76, "highest_filled_level_eV": -4.3, "dipole_D": -1.47, "next_configuration_eV": 0.21, "starts_tried": 20}, {"distance_Å": 1.0, "screening": 0.00363, "electrons": "53 σ, 62 π, 28 δ, 8 φ", "spin": 3, "S²": 3.76, "highest_filled_level_eV": -4.38, "dipole_D": -1.61, "next_configuration_eV": 0.21, "starts_tried": 20}, {"distance_Å": 1.1, "screening": 0.00246, "electrons": "53 σ, 62 π, 28 δ, 8 φ", "spin": 3, "S²": 3.76, "highest_filled_level_eV": -4.54, "dipole_D": -1.97, "next_configuration_eV": 0.19, "starts_tried": 21}, {"distance_Å": 1.2, "screening": 0.00168, "electrons": "53 σ, 62 π, 28 δ, 8 φ", "spin": 3, "S²": 3.76, "highest_filled_level_eV": -4.71, "dipole_D": -2.41, "next_configuration_eV": 0.21, "starts_tried": 21}, {"distance_Å": 1.3, "screening": 0.00114, "electrons": "53 σ, 62 π, 28 δ, 8 φ", "spin": 3, "S²": 3.76, "highest_filled_level_eV": -4.74, "dipole_D": -2.85, "next_configuration_eV": 0.08, "starts_tried": 22}, {"distance_Å": 1.4, "screening": 0.000771, "electrons": "53 σ, 61 π, 29 δ, 8 φ", "spin": 3, "S²": 3.76, "highest_filled_level_eV": -3.89, "dipole_D": -1.81, "spin_in_other_methods": {"LDA": 1, "ωB97M-V": 1}, "next_configuration_eV": 0.09, "starts_tried": 23}, {"distance_Å": 1.5, "screening": 0.000512, "electrons": "53 σ, 61 π, 29 δ, 8 φ", "spin": 3, "S²": 3.76, "highest_filled_level_eV": -3.62, "dipole_D": -2.21, "spin_in_other_methods": {"LDA": 1, "ωB97M-V": 1, "CCSD(T)": 1}, "next_configuration_eV": 0.04, "starts_tried": 24}, {"distance_Å": 1.6, "screening": 0.000331, "electrons": "54 σ, 61 π, 28 δ, 8 φ", "spin": 1, "S²": 1.53, "highest_filled_level_eV": -3.6, "dipole_D": -2.24, "spin_in_other_methods": {"Hartree–Fock": 3}, "next_configuration_eV": 0.0, "starts_tried": 19}, {"distance_Å": 1.8, "screening": 0.000107, "electrons": "54 σ, 60 π, 29 δ, 8 φ", "spin": 1, "S²": 0.84, "highest_filled_level_eV": -3.69, "dipole_D": 0.92, "next_configuration_eV": 0.22, "starts_tried": 21}, {"distance_Å": 2.0, "screening": -8.72e-06, "electrons": "54 σ, 60 π, 29 δ, 8 φ", "spin": 1, "S²": 0.93, "highest_filled_level_eV": -3.84, "dipole_D": 0.58, "next_configuration_eV": 0.2, "starts_tried": 23}, {"distance_Å": 2.2, "screening": -6.67e-05, "electrons": "54 σ, 60 π, 29 δ, 8 φ", "spin": 1, "S²": 1.02, "highest_filled_level_eV": -4.06, "dipole_D": 0.17, "next_configuration_eV": 0.15, "starts_tried": 19}]}, "convergence_with_the_basis": [{"distance_Å": 0.6, "r²SCAN_eV": {"double_zeta": 2706.0, "triple_zeta": 2677.0, "quadruple_zeta": 2670.9}, "triple_over_quadruple_in_%": 0.2}, {"distance_Å": 1.0, "r²SCAN_eV": {"double_zeta": 304.1, "triple_zeta": 297.0, "quadruple_zeta": 293.9}, "triple_over_quadruple_in_%": 1.0}, {"distance_Å": 1.5, "r²SCAN_eV": {"double_zeta": 28.74, "triple_zeta": 27.97, "quadruple_zeta": 27.61}, "triple_over_quadruple_in_%": 1.3}, {"distance_Å": 1.8, "r²SCAN_eV": {"double_zeta": 5.104, "triple_zeta": 4.849, "quadruple_zeta": 4.734}, "triple_over_quadruple_in_%": 2.4}], "against_VASP": {"about": "How close VASP's PAW files can come. These are other runs than those above: r²SCAN without spin and with Fermi smearing of 0.3 eV, for the pair and its atoms, so that both codes treat spin and occupations alike. The values are free energies. VASP had its PBE-made files, a cubic box of 11 Å and the stated cutoff. Its error is against PySCF with all electrons, and includes those of its frozen cores, its overlapping spheres, its cutoff and its box, and that of PySCF's basis. The box's reached 3.5% in tests with Cs, at 3 eV. VASP's error is given as a percentage only where the all-electron repulsion is over 3 eV. A null is a run that didn't converge or finish, as VASP's may not where its spheres overlap far.", "values": [{"distance_Å": 1.2, "all_electrons_eV": 114.2, "VASP_eV": {"Hf and Au at 400 eV": 26.01, "Hf_pv and Au at 400 eV": 71.61, "Hf_sv_GW and Au_sv_GW at 900 eV": 125.0}, "error_in_%": {"Hf and Au at 400 eV": -77.2, "Hf_pv and Au at 400 eV": -37.3, "Hf_sv_GW and Au_sv_GW at 900 eV": 9.4}}, {"distance_Å": 1.3, "all_electrons_eV": 71.65, "VASP_eV": {"Hf and Au at 400 eV": 18.13, "Hf_pv and Au at 400 eV": 49.64, "Hf_sv_GW and Au_sv_GW at 900 eV": 79.22}, "error_in_%": {"Hf and Au at 400 eV": -74.7, "Hf_pv and Au at 400 eV": -30.7, "Hf_sv_GW and Au_sv_GW at 900 eV": 10.6}}, {"distance_Å": 1.4, "all_electrons_eV": 44.77, "VASP_eV": {"Hf and Au at 400 eV": 12.83, "Hf_pv and Au at 400 eV": 34.27, "Hf_sv_GW and Au_sv_GW at 900 eV": 49.29}, "error_in_%": {"Hf and Au at 400 eV": -71.3, "Hf_pv and Au at 400 eV": -23.5, "Hf_sv_GW and Au_sv_GW at 900 eV": 10.1}}, {"distance_Å": 1.5, "all_electrons_eV": 27.56, "VASP_eV": {"Hf and Au at 400 eV": 8.692, "Hf_pv and Au at 400 eV": 22.74, "Hf_sv_GW and Au_sv_GW at 900 eV": 30.0}, "error_in_%": {"Hf and Au at 400 eV": -68.5, "Hf_pv and Au at 400 eV": -17.5, "Hf_sv_GW and Au_sv_GW at 900 eV": 8.8}}, {"distance_Å": 1.6, "all_electrons_eV": 16.43, "VASP_eV": {"Hf and Au at 400 eV": 5.465, "Hf_pv and Au at 400 eV": 14.25, "Hf_sv_GW and Au_sv_GW at 900 eV": 17.67}, "error_in_%": {"Hf and Au at 400 eV": -66.7, "Hf_pv and Au at 400 eV": -13.3, "Hf_sv_GW and Au_sv_GW at 900 eV": 7.5}}, {"distance_Å": 1.8, "all_electrons_eV": 4.436, "VASP_eV": {"Hf and Au at 400 eV": 0.946, "Hf_pv and Au at 400 eV": 3.977, "Hf_sv_GW and Au_sv_GW at 900 eV": 4.679}, "error_in_%": {"Hf and Au at 400 eV": -78.7, "Hf_pv and Au at 400 eV": -10.3, "Hf_sv_GW and Au_sv_GW at 900 eV": 5.5}}, {"distance_Å": 2.0, "all_electrons_eV": -0.678, "VASP_eV": {"Hf and Au at 400 eV": -1.72, "Hf_pv and Au at 400 eV": -0.809, "Hf_sv_GW and Au_sv_GW at 900 eV": -0.672}}, {"distance_Å": 2.2, "all_electrons_eV": -2.735, "VASP_eV": {"Hf and Au at 400 eV": -3.015, "Hf_pv and Au at 400 eV": -2.787, "Hf_sv_GW and Au_sv_GW at 900 eV": -2.742}}, {"distance_Å": 2.4, "all_electrons_eV": -3.377, "VASP_eV": {"Hf and Au at 400 eV": -3.427, "Hf_pv and Au at 400 eV": -3.396, "Hf_sv_GW and Au_sv_GW at 900 eV": -3.358}}]}, "notes_on_the_results": {"doubts": ["At 1.5 Å a coupled-cluster amplitude is over 0.25, so one determinant describes the pair poorly, and MP2 and CCSD(T) are less sure there."]}, "run_times": ["a free atom's levels in PySCF, in r²SCAN and then Hartree–Fock, to choose its frozen core, 2 runs (1 atoms): 20 to 28 s each on 16 vCPUs (AMD EPYC).", "all-electron runs of a free atom in PySCF: a search of its configurations in r²SCAN, and then LDA, PBE0, ωB97M-V, Hartree–Fock, MP2 and CCSD(T), 2 runs (1 atoms): 216 to 657 s each on 16 vCPUs (AMD EPYC).", "all-electron runs of the pair at each distance in PySCF: a search of its configurations in r²SCAN, and then LDA, PBE0, ωB97M-V, Hartree–Fock, MP2 and CCSD(T) (2 atoms): 22,166 s on 32 vCPUs (AMD EPYC).", "a search of the pair's configurations, in all-electron Hartree–Fock in PySCF (2 atoms): 11,489 s on 32 vCPUs (AMD EPYC).", "all-electron runs of a free atom in PySCF, from each high-spin filling of its s and d orbitals: r²SCAN, LDA, PBE0, ωB97M-V, Hartree–Fock, MP2 and CCSD(T), 2 runs (1 atoms): 109 to 282 s each on 16 vCPUs (AMD EPYC).", "all-electron r²SCAN single points without spin in PySCF, of the pair and its atoms (2 atoms): 641 s on 16 vCPUs (AMD EPYC)."]}